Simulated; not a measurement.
{"material": "amorphous Ge₃₇As₃₀S₃₃", "family": "infrared chalcogenide glasses", "design": {"base": "S", "second": "Ge", "second_percent": 37, "third": "As", "third_percent": 30, "fourth": null, "fourth_percent": 0}, "nominal_atomic_percent": {"As": 30.0, "Ge": 37.0, "S": 33.0}, "method": "One cell of this glass, which learned potentials quenched from the melt and DFT then relaxed. One cell's values scatter about the glass's. The melts were cooled under a load, which was chosen to bring six trial glasses near their measured densities. So fast a quench leaves more disorder than a real glass has, and the composition may really crystallise or unmix. VASP then calculated the cells in r²SCAN+rVV10 at one k-point, without spin. A cell counts as relaxed if no force is over 0.15 eV/Å. A learned potential proposes how the ions follow a strain or a field, and directions in which it slides are pinned. That can leave one cell's modulus a fifth too high. The moduli are Voigt's averages, an upper bound. Neighbours are counted within 0.4 Å of the sum of their covalent radii but not across four-membered rings, and their means are over the atoms. The mean bond length averages each kind of bond's median. The formation energy is from the elements' crystals and molecules, whose runs had their own cutoff and k-meshes, with no correction. The electrons' responses are plain r²SCAN's. The spectrum is of independent electrons on a finer mesh, with the empty bands raised by HSE06's shift. Tauc's line is fitted where α is 100,000 to 400,000 per cm. The index is at 1550 nm, from that spectrum alone. The index leaves out the defects' absorption, below the Tauc gap or under 0.25 eV in r²SCAN. A nearly gapless cell's index can be a fifth from the others'.", "check_against_measurements": {"summary": "Against measurements on chalcogenide films and glasses, this method's mean error, and its root-mean-square error in a change, were: density 3% low and 4% (32 cases, and 1 with no value); Young's modulus 14% low and 20% (32 cases); index 7% high and 11% (18 cases); dielectric constant κ 4% high and 24% (8 cases, and 2 with no value); Tauc gap 22% low and 29% (27 cases). Over amorphous materials of all sorts, they were 1% high and 2% for 50 bond lengths, and 1% high and 13% for 53 coordination numbers. Between like materials the Tauc gap did no better than predicting no change. There were too few cases to judge dielectric constant κ. No formation energy or thermal conductivity was compared.", "properties": {"density": {"bar": "met", "least_change_taken_as_resolved": "10%"}, "Young's modulus": {"bar": "missed, with an error in a change of 20%, against a bar of 13% and 44% for predicting no change", "least_change_taken_as_resolved": "22%"}, "refractive index": {"bar": "missed, with an error in a change of 11%, against a bar of 3.5% and 22% for predicting no change", "least_change_taken_as_resolved": "13%"}, "mean bond length": {"bar": "missed, with an error in a change of 2.7% among films, against a bar of 2% and 22% for predicting no change", "least_change_taken_as_resolved": "4%"}, "mean coordination number": {"bar": "missed, with an error in a change of 13% (15% among films), against a bar of 10% and 69% for predicting no change", "least_change_taken_as_resolved": "17%"}}, "failed": {"Tauc gap, between like materials": "an error in a change of 29%, against a bar of 9% and 24% for predicting no change"}}, "atoms_in_the_cell": {"As": 30, "Ge": 37, "S": 33}, "density_g_per_cm3": 4.092, "youngs_modulus_gpa": 34.652, "mean_coordination": 3.04, "mean_bond_length_angstrom": 2.4, "formation_energy_ev_per_atom": -0.055, "refractive_index": 3.677, "tauc_gap_ev": 0.754, "bulk_modulus_gpa": 25.288, "shear_modulus_gpa": 13.625, "hse06_gap_between_levels_at_gamma_ev": 0.637, "failures": ["It gave no response to a field. Its ε∞ was very uneven or far too large, as a level in the gap can make it, and is left out."], "structure_from_the_learned_potential": {"cubic_cell_side_angstrom": 13.452, "positions_angstrom": {"As": [[12.955, 4.226, 3.608], [11.533, 3.588, 10.226], [5.817, 4.763, 0.919], [4.303, 6.265, 8.882], [3.037, 10.14, 7.761], [0.353, 5.637, 11.799], [9.998, 10.991, 3.502], [1.991, 13.157, 11.663], [5.318, 11.219, 7.45], [8.48, 6.849, 8.873], [9.213, 7.738, 6.688], [7.837, 2.132, 2.986], [11.796, 13.191, 10.898], [1.158, 7.382, 10.266], [6.122, 9.99, 9.425], [3.067, 2.51, 3.292], [6.392, 6.029, 12.338], [12.265, 0.767, 13.088], [6.84, 7.824, 5.917], [11.85, 6.999, 12.609], [9.157, 10.11, 7.594], [0.644, 1.799, 11.778], [9.544, 8.735, 2.548], [12.878, 1.645, 9.592], [7.774, 11.766, 4.189], [6.262, 3.066, 9.182], [8.569, 5.02, 11.921], [6.612, 2.402, 0.862], [3.531, 7.627, 10.797], [3.744, 9.993, 10.138]], "Ge": [[6.206, 7.74, 8.338], [9.983, 7.682, 10.787], [0.308, 11.036, 3.2], [12.918, 7.512, 6.064], [9.535, 12.165, 11.197], [5.165, 4.708, 10.636], [9.185, 9.76, 11.914], [3.723, 8.408, 3.071], [9.486, 4.646, 5.746], [7.234, 1.372, 10.774], [8.261, 4.454, 9.535], [2.287, 3.351, 6.52], [7.292, 8.429, 1.427], [0.345, 12.969, 6.638], [3.404, 4.279, 0.334], [1.42, 8.305, 1.175], [1.174, 0.997, 4.057], [1.549, 11.99, 8.573], [6.441, 6.347, 2.927], [8.364, 2.635, 12.578], [10.915, 5.546, 3.888], [0.873, 10.514, 13.43], [6.389, 10.463, 2.641], [5.42, 1.863, 5.577], [0.253, 11.599, 10.659], [11.133, 4.89, 0.247], [7.217, 10.268, 6.055], [11.406, 2.294, 3.69], [6.782, 12.185, 13.04], [0.802, 5.946, 8.221], [7.546, 4.377, 4.145], [1.4, 5.858, 0.601], [12.988, 9.203, 11.188], [10.822, 2.708, 12.489], [10.729, 9.112, 0.409], [5.575, 0.242, 8.271], [10.89, 10.677, 5.901]], "S": [[7.021, 9.947, 12.599], [9.8, 2.993, 8.902], [9.913, 2.097, 2.05], [0.418, 1.838, 6.071], [3.714, 1.403, 6.944], [1.511, 8.587, 3.476], [1.614, 6.859, 6.332], [4.607, 10.19, 4.021], [12.088, 6.049, 7.574], [1.784, 11.797, 1.656], [2.755, 0.162, 9.57], [8.352, 13.224, 9.574], [5.603, 0.068, 11.687], [1.743, 12.389, 4.882], [8.88, 12.967, 13.244], [7.039, 0.707, 6.485], [5.722, 4.035, 5.525], [11.571, 12.79, 6.466], [4.772, 1.066, 3.578], [11.396, 9.016, 9.572], [12.114, 10.864, 0.698], [13.206, 4.287, 1.346], [9.79, 5.6, 1.879], [5.508, 12.134, 1.356], [3.36, 3.774, 11.585], [2.846, 2.203, 1.08], [12.887, 9.704, 6.519], [11.883, 7.583, 4.105], [1.518, 3.876, 8.663], [3.714, 8.383, 0.836], [4.319, 6.415, 3.827], [10.332, 2.449, 5.604], [12.721, 0.56, 2.997]]}}, "structure_relaxed_by_dft": {"cubic_cell_side_angstrom": 13.448, "positions_angstrom": {"As": [[12.97, 4.225, 3.628], [11.519, 3.63, 10.269], [5.686, 4.65, 0.964], [4.113, 6.156, 8.809], [3.064, 10.237, 7.662], [0.366, 5.518, 11.667], [10.001, 11.129, 3.482], [1.91, 13.126, 11.702], [5.436, 11.137, 7.41], [8.278, 6.899, 9.017], [9.265, 7.727, 6.901], [7.754, 2.218, 2.982], [11.673, 13.203, 10.698], [1.096, 7.4, 10.267], [6.118, 9.74, 9.278], [2.984, 2.554, 3.199], [6.2, 5.922, 12.335], [12.1, 0.633, 12.993], [7.021, 7.886, 5.806], [11.973, 7.087, 12.785], [9.153, 10.191, 7.572], [0.561, 1.766, 11.868], [9.472, 8.887, 2.651], [12.902, 1.701, 9.625], [7.77, 11.912, 4.131], [6.285, 3.066, 9.122], [8.426, 5.008, 11.966], [6.561, 2.326, 0.809], [3.49, 7.575, 10.701], [3.774, 9.947, 10.047]], "Ge": [[6.075, 7.491, 8.137], [10.166, 7.37, 10.862], [0.22, 10.89, 3.08], [12.874, 7.609, 6.088], [9.42, 11.871, 10.83], [5.073, 4.6, 10.549], [9.2, 9.487, 11.971], [3.721, 8.455, 3.126], [9.497, 4.686, 5.785], [7.212, 1.371, 10.751], [8.225, 4.501, 9.536], [2.29, 3.475, 6.426], [7.219, 8.413, 1.555], [0.395, 13.107, 6.631], [3.414, 3.998, 0.194], [1.619, 8.067, 1.032], [1.116, 1.038, 4.02], [1.622, 12.117, 8.53], [6.58, 6.763, 3.506], [8.347, 2.62, 12.551], [10.932, 5.589, 3.922], [0.98, 10.295, 13.37], [6.357, 10.56, 2.607], [5.324, 1.992, 5.684], [0.218, 11.658, 10.536], [11.166, 4.967, 0.269], [7.294, 10.343, 5.942], [11.357, 2.317, 3.689], [6.81, 12.062, 12.905], [0.774, 5.999, 8.212], [7.558, 4.487, 4.165], [1.486, 5.638, 0.416], [12.967, 9.283, 11.164], [10.816, 2.732, 12.529], [10.668, 9.053, 0.544], [5.85, 0.097, 8.322], [10.918, 10.782, 5.909]], "S": [[6.937, 9.834, 12.459], [9.757, 2.963, 9.011], [9.83, 2.154, 2.06], [0.391, 1.928, 6.018], [3.667, 1.706, 7.127], [1.47, 8.388, 3.333], [1.582, 6.986, 6.363], [4.537, 10.317, 3.999], [12.052, 6.133, 7.594], [1.8, 11.632, 1.624], [2.798, 0.214, 9.674], [8.195, 13.352, 9.309], [5.594, 13.42, 11.567], [1.718, 12.476, 4.86], [8.909, 12.841, 12.931], [7.011, 0.789, 6.406], [5.748, 4.152, 5.597], [11.603, 12.862, 6.607], [4.708, 1.176, 3.66], [11.328, 9.05, 9.656], [12.26, 10.664, 0.841], [13.201, 4.25, 1.35], [9.802, 5.594, 1.955], [5.56, 12.213, 1.265], [3.411, 3.405, 11.47], [2.784, 1.979, 1.041], [12.884, 9.794, 6.578], [11.761, 7.704, 4.162], [1.477, 3.931, 8.589], [3.934, 8.311, 0.908], [4.359, 6.559, 4.068], [10.364, 2.498, 5.652], [12.623, 0.555, 3.006]]}}, "run_times": ["melt and quench on a learned NEP in LAMMPS, and an anneal on PET-MAD-S 1.6, 6 runs (100 atoms): 981 to 1,513 s each on 4 vCPUs (Intel Xeon).", "r²SCAN+rVV10 relaxation in VASP, 6 runs (100 atoms): 292 to 1,403 s each on 16 vCPUs (AMD EPYC, Intel Xeon).", "r²SCAN response to a field in VASP, 4 runs (100 atoms): 2,047 to 2,653 s each on 16 vCPUs (AMD EPYC).", "r²SCAN+rVV10 force constants in VASP, 4 runs (100 atoms): 372 to 777 s each on 16 vCPUs (AMD EPYC, Intel Xeon).", "r²SCAN+rVV10 elastic constants in VASP, 6 runs (100 atoms): 642 to 2,442 s each on 16 vCPUs (AMD EPYC).", "HSE06 levels in VASP, 4 runs (100 atoms): 143 to 201 s each on 16 vCPUs (AMD EPYC).", "r²SCAN optical spectrum in VASP, 4 runs (100 atoms): 435 to 1,002 s each on 16 vCPUs (AMD EPYC)."]}